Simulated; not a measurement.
{"formula": "Ba4Sb3", "space_group": "I-43d", "property": "relaxed structure and formation energy", "method": {"name": "r²SCAN+rVV10", "program": "our DFT code", "known_error": "On compounds with a large volume per atom in our tests, it missed measured formation enthalpies by 0.06 eV per atom and volumes by 1.7% on average. Its competing phases and elements may have used any of our builds. Put on one zero, their energies agreed within 0.13 meV per atom in nine of ten, but about one magnetic run in fifty ended in another state."}, "notes": ["A learned potential took the relaxation's first steps, and DFT finished it. No distortion of lower symmetry was looked for, except any that an order of spins or orbitals brings, so the crystal may be unstable against one.", "The values with spin–orbit coupling rest on a further run, with no atom moved. All the others leave it out. In our tests on six compounds, our DFT code and VASP differed by 0.01 eV per atom on average in the coupling's effect on the formation energy.", "The hull is built from a list of measured and predicted phases of these elements, in the same method. Most of those were relaxed by a learned potential and then loosely by DFT, which in a few left the potential's cell as it was.", "The states at the Fermi level are averaged over about 0.1 eV.", "The formation energy is relative to bcc Ba and rhombohedral Sb.", "Our list of phases has no other structure of this formula, so none was compared."], "caution": "Some of these results are doubtful; see the notes after them.", "structure": {"cell": {"a": 10.444}, "sites": [["Ba", "16c", 0.0736, 0.0736, 0.0736], ["Sb", "12a", 0.375, 0, 0.25]], "relaxed_in": "r²SCAN+rVV10", "before_relaxation": {"source": "a calculated one, made by putting other elements into a structure from the Materials Project or the Crystallography Open Database and relaxing it with the learned potential PET-OMat", "space_group": "I-43d", "cell": {"a": 10.565}, "sites": [["Ba", "16c", 0.0716, 0.0716, 0.0716], ["Sb", "12a", 0.375, 0, 0.25]]}}, "values": {"formation_energy_eV_per_atom": -1.279, "energy_above_hull_meV_per_atom": 31, "cohesive_energy_eV_per_atom": 3.75, "band_gap_eV": 0.0, "states_at_fermi_level_per_eV_per_atom": 1.1, "unenhanced_sommerfeld_coefficient_mJ_per_K2_per_mol_of_atoms": 2.58, "density_g_per_cm3": 5.33, "volume_Å3_per_atom": 40.69, "magnetic_order": "none", "formation_energy_with_spin_orbit_eV_per_atom": -1.29, "band_gap_with_spin_orbit_eV": 0.0, "states_at_fermi_level_with_spin_orbit_per_eV_per_atom": 0.75, "dimensions_of_bonding": 3, "is_polar": false, "nearest_neighbours_Å": {"Ba–Sb": 3.51}, "neighbours": {"Ba": "6 Sb (3 at 3.51 and 3 at 3.73 Å) and 3 Ba at 3.99 Å", "Sb": "8 Ba (4 at 3.51 and 4 at 3.73 Å)"}, "lowest_mixture_of_other_formulas": [{"formula": "Ba5Sb4", "space_group": "Cmce", "share_of_atoms": 0.643, "formation_energy_eV_per_atom": -1.316, "structure_is_from": "the Materials Project"}, {"formula": "Ba3Sb2", "space_group": "Pnma", "share_of_atoms": 0.357, "formation_energy_eV_per_atom": -1.299, "structure_is_from": "our own calculations"}], "energy_above_that_mixture_meV_per_atom": 31}, "notes_on_the_results": {"notes": ["The relaxed crystal is itself among the listed phases, one built by analogy with a form of Ba₄Bi₃.", "No lower state came from starting with parallel or opposed spins. The first, coarse run had moments, which died in the relaxation.", "Spin–orbit coupling's change in the states at the Fermi level is so large that it may come from a sharp peak in the density of states, and is then unreliable."]}, "run_times": {"relaxation_and_ground_state": ["The learned potential PET-MAD, first guess at the structure, which DFT may not use (14 atoms): 18 s on 4 vCPUs (Intel Xeon).", "Our DFT code, r²SCAN+rVV10 single point, 6 runs (14 atoms): from 9 s (4×4×4 k-mesh, light settings) to 62 s (4×4×4 k-mesh, spin-polarised, light settings) on 4 vCPUs, summing to 3.4 min.", "Our DFT code, r²SCAN+rVV10 single point (28 atoms, 32 k-points, spin-polarised, light settings): 27 s on 16 vCPUs (AMD EPYC).", "Our DFT code, r²SCAN+rVV10 single point (28 atoms, 32 k-points, spin-polarised, light settings): 5 s on one H100 GPU.", "Our DFT code, r²SCAN+rVV10 relaxation (14 atoms, 4×4×4 k-mesh, spin-polarised, 5 steps): 4 s on one H100 GPU.", "Our DFT code, r²SCAN+rVV10 relaxation, 2 runs (14 atoms): 27 s (6×6×6 k-mesh, 2 steps) and 56 s (4×4×4 k-mesh, spin-polarised, 5 steps) on 4 vCPUs (AMD EPYC 9R45).", "Our DFT code, r²SCAN+rVV10 single point with band energies, 2 runs (14 atoms, 5×5×5 k-mesh, bands at 29 k-points): 28 to 58 s each on 4 vCPUs.", "Our DFT code, r²SCAN+rVV10 single point with density of states (14 atoms, 32 k-points, 256-point k-mesh for the density of states): 35 s on 4 vCPUs (Intel Xeon 6975P-C).", "Our DFT code, r²SCAN+rVV10+SOC single point with density of states (14 atoms, 32 k-points, 256-point k-mesh for the density of states): 3.3 min on 4 vCPUs (Intel Xeon Platinum 8259CL).", "Together these used 49 vCPU-minutes and 9 s of an H100."]}}